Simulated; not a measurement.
{"formula": "LiPaCl6", "space_group": "C2/m", "property": "Bader charges", "method": {"name": "r²SCAN+rVV10, with Bader's analysis of the density", "program": "our DFT code", "known_error": "In our tests on over 100 crystals, our DFT code's and VASP's mean charges of an element differed by 0.01 e in the median, and by about 0.3 e at most, in perchlorates, where our DFT code's match a calculation with all the electrons."}, "notes": ["A Bader charge is not an oxidation state: in a salt it's usually smaller, and in an alloy it also counts how the atoms share the space.", "Our own script averages the atoms' charges, and gives any maximum of the density on a bond between two like atoms of a non-metal or metalloid to those atoms.", "The values leave out spin–orbit coupling.", "The remaining notes are on the crystal's structure and ground state.", "Few compounds of Pa have been made, so a missing competing phase is likelier than usual.", "Where empty 5f levels set the gap, that in r²SCAN+rVV10 can be far narrower than a hybrid functional's, and we haven't tested it against measurement.", "With spin–orbit coupling a gap in r²SCAN+rVV10 is usually too narrow, so it needn't be nearer the real one than the gap without."], "values": {"mean_charges_e": {"Li": 0.92, "Pa": 2.67, "Cl": -0.6}, "mean_basin_volumes_Å3": {"Li": 3.7, "Pa": 17.5, "Cl": 31.4}}, "structure": {"cell": {"a": 6.364, "b": 10.959, "c": 6.354, "beta": 108.5}, "sites": [["Li", "2a", 0, 0, 0], ["Pa", "2d", 0, 0.5, 0.5], ["Cl", "4i", 0.2523, 0, 0.7445], ["Cl", "8j", 0.25, 0.3405, 0.753]], "relaxed_in": "r²SCAN+rVV10", "starting_structure": "a calculated one from the Alexandria database"}, "ground_state": {"method": "r²SCAN+rVV10", "program": "our DFT code", "energy_above_hull_meV_per_atom": 0, "magnetic_order": "none"}, "run_times": {"this_property": ["Our DFT code, r²SCAN+rVV10 single point with Bader charges (8 atoms, 192 k-points): 40 s on 4 vCPUs (Intel Xeon)."]}}